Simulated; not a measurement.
{"formula": "Ca9In4", "space_group": "I4/m", "property": "magnetic moments under pressure", "method": {"name": "r²SCAN, from cells of slightly less and more volume with the shape and atoms relaxed, at 0 K", "program": "dft", "known_error": "In our tests of r²SCAN on three strongly magnetic metals, the net moment's fall with pressure was within 12% of the measured one in two of them, but three times too small in YFe₂, and in 29 crystals whose d ln m/d ln V was 1 or more, another meta-GGA found no magnetic order in half, and typically differed by a factor of two in the rest."}, "caution": "The crystal's structure or ground state is in some doubt; see the notes after the results.", "values": {"log_moment_slope_with_log_volume": -0.25, "hydrostatic_bulk_modulus_GPa": 28.2}, "structure": {"cell": {"a": 12.628, "c": 5.39}, "sites": [["Ca", "2a", 0, 0, 0], ["Ca", "8h", 0.1133, 0.3834, 0], ["Ca", "8h", 0.3117, 0.6058, 0], ["In", "8h", 0.095, 0.762, 0]], "relaxed_in": "r²SCAN", "starting_structure": "a guess, made by putting other elements into another crystal's structure, and relaxing or resizing it with learned potentials"}, "ground_state": {"method": "r²SCAN", "program": "dft", "energy_above_hull_meV_per_atom": 21, "magnetic_order": "ferromagnetic", "kind_of_order_is_decided_in_this_method": false}, "notes_on_the_results": {"notes": ["With 2% less and more volume (steps of 0.02 in ln V), and the shape and atoms relaxed, in the same magnetic order, the pressure changes by +0.59 and −0.54 GPa, which is a bulk modulus of 28.2 GPa. Each 1% of volume changes a by 0.37% and c by 0.25%.", "The integral of the spin density's size, which is 0.07 μB per atom, changes by +0.61% when squeezed and by −0.39% when stretched, so d ln m/d ln V is −0.25. The net moment changes by +0.038 and −0.041 μB per formula unit.", "The remaining notes are on the crystal's structure and ground state.", "The magnetic order is undecided, since a rougher run with opposed spins, which are slight within the atomic spheres, ended near or below parallel spins and wasn't followed up. DFT often gives a metal weak moments that the real one lacks, so this one's may not be real."]}, "run_times": {"this_property": ["r²SCAN relaxation in a fixed cell, 7 runs (13 atoms, 192 k-points, spin-polarised): from 28 s (1 step) to 77 s (4 steps) on 16 vCPUs (AMD EPYC), summing to 6.0 min."]}}